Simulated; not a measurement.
{"subject": "Diffusion of Au along the Σ3 (111)[1-10] symmetric tilt boundary of Cu (fcc)", "series": ["Solutes and the host's own atoms diffusing along the Σ3 (111)[1-10] symmetric tilt boundary of Cu (fcc), in which the moving element changes", "Diffusion of Au along grain boundaries of Cu (fcc), in which the boundary changes", "Diffusion of Au along the Σ3 (111)[1-10] symmetric tilt boundary of metals, in which the host changes"], "method": "Plane-wave PAW r²SCAN, at a cutoff of 450 eV, with no spin–orbit coupling, zero-point energy, tunnelling or entropy. The periodic cell has 144 sites and one defect, 8.8 Å from its images. Its size is fixed, as are the atoms at its second boundary, 12.4 Å away. The perfect crystal's cell has 108 sites, and meshes that are about as dense. A learned potential proposed the defect's forms and the hops between them, some of several atoms at once, within about 4.5 Å of the boundary. An optimiser of ours then relaxed on r²SCAN's forces the forms that might be lowest, and the forms and saddles of the lowest routes, aiming at 0.03 eV/Å, on 6 k-points and with a Gaussian smearing of 0.25 eV. Those runs had no spin. Hops in which atoms pass from site to site in a ring round the cell were left out. Each relaxed hop was traced from end to end, in steps that move no atom by more than about 1 Å, so a short one may have no points but its ends and its top. No frequencies were calculated. Each energy is a single point on 35 k-points, with a search for lower electronic states, extrapolated from a smearing of 0.15 eV. There the program solves a few k-points and interpolates to the rest, and the search's trials take a coarser mesh. The other methods are such single points on r²SCAN's deciding structures, on 35 k-points, scaled to their own volume of Cu: PBEsol (360 eV, lengths × 0.9964) and RPBE (360 eV, lengths × 1.0269). Lengths, charges and moments are r²SCAN's. A route is a chain of hops that carries Au on without end, at least partly along the named direction, and its migration barrier is its highest point over that defect's lowest form. A guest and its vacancy or extra atom travel together, within about half the cell's width, so routes on which they part are left out. Each activation energy counts from the lowest state in its own cell, so where the boundary binds the mover it can have a higher one than the crystal and still carry more. An activation energy adds the cost of forming that defect from the lowest state of Au in the same cell, with the host's atoms taken from or given to the perfect crystal.", "known_errors": "In random cases without a gap, a second search, twice as hard and on another potential, changed the easiest direction's value by 0.03 eV on average (2% of the mean value), and by over 0.1 eV in 4 of 32, and the other direction's by 0.02 eV on average (1% of the mean value), and by over 0.1 eV in 3 of 32. In tests, mostly of metals' grain boundaries, a new search in a cell of about twice the area changed the easiest direction's value by 0.15 eV on average (8% of the mean value), and by over 0.1 eV in 7 of 12, and the other direction's by 0.13 eV on average (6% of the mean value), and by over 0.1 eV in 3 of 11. One ordered boundary or interface at 0 K isn't a real one, which is more disordered and has many routes.", "lab_check": "This sort missed its lab check, of activation energies in metals. Differences between guests in one metal were off by 0.41 eV, or 148% of their measured size. Differences between metals' self-diffusion were off by 0.50 eV, or 54% of their measured size. Most guests' measurements are of the triple product, which includes segregation, and were compared with the route's top over the guest in the perfect crystal. The median of three of our higher-energy boundaries stood for a polycrystal. Each was taken in its easiest direction, though a real polycrystal needs the harder ones too.", "clean_boundary": {"method": "r²SCAN", "crystal": "fcc", "sigma": 3, "disorientation_deg": 60.0, "energy_J_m2": 0.024, "excess_volume_A": -0.0, "work_of_separation_J_m2": 3.15, "roomiest_hole_radius_A": 1.79, "roomiest_hole_radius_in_the_bulk_A": 1.79, "repeat_in_coincidence_cells": 1, "found_by": "A search of 3,379 trials on interatomic potentials, ranked by the learned PET-MAD, varied the grains' slide, the boundary's number of atoms and its repeat, at the crystal's composition. r²SCAN relaxed the lowest candidates, and this is the lowest of those that ended soundly, or the simplest that ties with it."}, "in_the_perfect_crystal": [{"defect": "Au on a site", "searched": {"PET-MAD": {"starts": 5, "forms": 1}, "r²SCAN": {"forms": 1}}, "forms": [{"form": "A", "Au": {"neighbours_A": {"Cu": [2.59, 2.59, 2.6, 2.6, 2.6, 2.6, 2.6, 2.6, 2.6, 2.6, 2.6, 2.6]}, "next_atom_beyond_those_A": 3.58, "Voronoi_volume_A3": 12.4, "from_the_nearest_Cu_site_A": 0.0, "Bader_charge_e": -0.59}, "over_the_lowest_form_eV": {"r²SCAN": 0.0}}], "lowest_form_over_the_lowest_state_of_Au_here_eV": {"r²SCAN": 0.0, "PBEsol": 0.0, "RPBE": 0.0}}, {"defect": "Au in place of Cu, with one Cu vacancy", "searched": {"PET-MAD": {"starts": 20, "forms": 8, "paths": 19}, "r²SCAN": {"forms": 2, "paths": 2, "further_tops_looked_at": 3}}, "forms": [{"form": "A", "Au": {"neighbours_A": {"Cu": [2.55, 2.55, 2.55, 2.55, 2.59, 2.59, 2.63, 2.63, 2.63, 2.63, 2.67]}, "next_atom_beyond_those_A": 3.47, "Voronoi_volume_A3": 13.5, "from_the_nearest_Cu_site_A": 0.12, "Bader_charge_e": -0.55}, "emptiest_Cu_site_before_it_was_emptied": {"neighbours_A": {"Cu": [2.53, 2.53, 2.53, 2.53, 2.53, 2.53, 2.53, 2.53, 2.53, 2.53, 2.53, 2.53]}, "next_atom_beyond_those_A": 3.58, "Voronoi_volume_A3": 11.4}, "nearest_atom_to_that_site_now_A": 2.41, "Au_to_that_A": 2.41, "over_the_lowest_form_eV": {"r²SCAN": 0.0}}, {"form": "B", "Au": {"neighbours_A": {"Cu": [2.58, 2.59, 2.59, 2.59, 2.59, 2.59, 2.59, 2.59, 2.6, 2.6, 2.6, 2.6]}, "next_atom_beyond_those_A": 3.58, "Voronoi_volume_A3": 12.3, "from_the_nearest_Cu_site_A": 0.02, "Bader_charge_e": -0.6}, "emptiest_Cu_site_before_it_was_emptied": {"neighbours_A": {"Cu": [2.53, 2.53, 2.53, 2.53, 2.53, 2.53, 2.53, 2.53, 2.53, 2.53, 2.53, 2.53]}, "next_atom_beyond_those_A": 3.58, "Voronoi_volume_A3": 11.4}, "nearest_atom_to_that_site_now_A": 2.49, "Au_to_that_A": 3.56, "over_the_lowest_form_eV": {"r²SCAN": 0.16}}], "lowest_form_over_the_lowest_state_of_Au_here_eV": {"r²SCAN": 0.99, "PBEsol": 1.1, "RPBE": 0.87}, "main_hops": [{"hop": 1, "between_forms": ["A", "B"], "atoms_that_move_A": [["Cu", 2.47]], "Cu_at_the_top": {"neighbours_A": {"Cu": [2.33, 2.33, 2.37, 2.37, 2.65, 2.69, 2.83], "Au": [2.7]}, "next_atom_beyond_those_A": 3.25, "Voronoi_volume_A3": 14.5, "Bader_charge_e": 0.12}, "top_over_its_two_ends_eV": {"r²SCAN": [0.81, 0.65]}, "top_over_the_lowest_form_eV": {"r²SCAN": 0.81}}, {"hop": 2, "between_forms": ["A", "A"], "atoms_that_move_A": [["Au", 2.3]], "Au_at_the_top": {"neighbours_A": {"Cu": [2.44, 2.44, 2.45, 2.45, 2.75, 2.75, 2.76, 2.76]}, "next_atom_beyond_those_A": 3.31, "Voronoi_volume_A3": 15.3, "Bader_charge_e": -0.45}, "top_over_its_two_ends_eV": {"r²SCAN": [0.81, 0.81]}, "top_over_the_lowest_form_eV": {"r²SCAN": 0.81}}], "lowest_route_in_any_direction": {"hops_in_a_repeat": 7, "repeat_A": 2.53, "highest_hop": 2, "migration_barrier_eV": {"r²SCAN": 0.81, "PBEsol": 0.83, "RPBE": 0.7}}}, {"defect": "Au as an interstitial, or on a site beside an interstitial Cu atom", "not_calculated": "The learned potential put this defect's forms, and any routes that it found, over 1 eV above another's."}], "at_the_boundary": [{"defect": "Au on a site", "searched": {"PET-MAD": {"starts": 15, "forms": 3}, "r²SCAN": {"forms": 3}}, "forms": [{"form": "A", "Au": {"height_A": 0.0, "neighbours_A": {"Cu": [2.59, 2.59, 2.59, 2.59, 2.59, 2.59, 2.6, 2.6, 2.6, 2.61, 2.61, 2.61]}, "next_atom_beyond_those_A": 3.57, "Voronoi_volume_A3": 12.4, "from_the_nearest_Cu_site_A": 0.02, "Bader_charge_e": -0.58}, "over_the_lowest_form_eV": {"r²SCAN": 0.0}}], "lowest_form_over_the_lowest_state_of_Au_here_eV": {"r²SCAN": 0.0, "PBEsol": 0.0, "RPBE": 0.0}}, {"defect": "Au in place of Cu, with one Cu vacancy", "searched": {"PET-MAD": {"starts": 59, "forms": 30, "paths": 91}, "r²SCAN": {"forms": 9, "paths": 3, "further_tops_looked_at": 9}}, "forms": [{"form": "A", "Au": {"height_A": 0.1, "neighbours_A": {"Cu": [2.55, 2.55, 2.56, 2.56, 2.58, 2.58, 2.62, 2.62, 2.63, 2.66, 2.66]}, "next_atom_beyond_those_A": 3.46, "Voronoi_volume_A3": 13.5, "from_the_nearest_Cu_site_A": 0.12, "Bader_charge_e": -0.55}, "emptiest_Cu_site_before_it_was_emptied": {"height_A": 2.07, "neighbours_A": {"Cu": [2.53, 2.53, 2.53, 2.53, 2.53, 2.53, 2.53, 2.53, 2.53, 2.53, 2.53, 2.53]}, "next_atom_beyond_those_A": 3.57, "Voronoi_volume_A3": 11.4}, "nearest_atom_to_that_site_now_A": 2.41, "Au_to_that_A": 2.41, "over_the_lowest_form_eV": {"r²SCAN": 0.0}}, {"form": "B", "Au": {"height_A": 1.96, "neighbours_A": {"Cu": [2.55, 2.55, 2.55, 2.56, 2.58, 2.59, 2.62, 2.62, 2.63, 2.63, 2.67]}, "next_atom_beyond_those_A": 3.46, "Voronoi_volume_A3": 13.5, "from_the_nearest_Cu_site_A": 0.13, "Bader_charge_e": -0.55}, "emptiest_Cu_site_before_it_was_emptied": {"height_A": 0.0, "neighbours_A": {"Cu": [2.53, 2.53, 2.53, 2.53, 2.53, 2.53, 2.53, 2.53, 2.53, 2.53, 2.53, 2.53]}, "next_atom_beyond_those_A": 3.58, "Voronoi_volume_A3": 11.4}, "nearest_atom_to_that_site_now_A": 2.4, "Au_to_that_A": 2.4, "over_the_lowest_form_eV": {"r²SCAN": 0.01}}, {"form": "C", "Au": {"height_A": 0.01, "neighbours_A": {"Cu": [2.58, 2.58, 2.58, 2.58, 2.59, 2.59, 2.6, 2.6, 2.6, 2.6, 2.61, 2.61]}, "next_atom_beyond_those_A": 3.56, "Voronoi_volume_A3": 12.3, "from_the_nearest_Cu_site_A": 0.03, "Bader_charge_e": -0.6}, "emptiest_Cu_site_before_it_was_emptied": {"height_A": 2.07, "neighbours_A": {"Cu": [2.53, 2.53, 2.53, 2.53, 2.53, 2.53, 2.53, 2.53, 2.53, 2.53, 2.53, 2.53]}, "next_atom_beyond_those_A": 3.57, "Voronoi_volume_A3": 11.4}, "nearest_atom_to_that_site_now_A": 2.49, "Au_to_that_A": 3.55, "over_the_lowest_form_eV": {"r²SCAN": 0.16}}], "lowest_form_over_the_lowest_state_of_Au_here_eV": {"r²SCAN": 0.99, "PBEsol": 1.1, "RPBE": 0.86}, "main_hops": [{"hop": 1, "between_forms": ["A", "B"], "atoms_that_move_A": [["Au", 2.28]], "Au_at_the_top": {"height_A": 1.03, "neighbours_A": {"Cu": [2.45, 2.45, 2.45, 2.45, 2.75, 2.75, 2.76, 2.77]}, "next_atom_beyond_those_A": 3.17, "Voronoi_volume_A3": 15.3, "Bader_charge_e": -0.45}, "top_over_its_two_ends_eV": {"r²SCAN": [0.75, 0.74]}, "top_over_the_lowest_form_eV": {"r²SCAN": 0.75}}, {"hop": 2, "between_forms": ["one that isn't listed", "B"], "atoms_that_move_A": [["Cu", 2.46]], "Cu_at_the_top": {"height_A": 1.03, "neighbours_A": {"Cu": [2.35, 2.35, 2.35, 2.36]}, "next_atom_beyond_those_A": 2.72, "Voronoi_volume_A3": 14.5, "Bader_charge_e": 0.1}, "top_over_the_lowest_form_eV": {"r²SCAN": 0.78}}, {"hop": 3, "between_forms": ["A", "C"], "atoms_that_move_A": [["Cu", 2.45]], "Cu_at_the_top": {"height_A": 2.11, "neighbours_A": {"Cu": [2.32, 2.34, 2.36, 2.38, 2.63, 2.69, 2.8], "Au": [2.68]}, "next_atom_beyond_those_A": 3.24, "Voronoi_volume_A3": 14.4, "Bader_charge_e": 0.12}, "top_over_its_two_ends_eV": {"r²SCAN": [0.8, 0.64]}, "top_over_the_lowest_form_eV": {"r²SCAN": 0.8}}], "lowest_route_along_[1-10]": {"hops_in_a_repeat": 6, "repeat_A": {"[1-10]": 1.26, "[11-2]": 2.19}, "highest_hop": 3, "migration_barrier_eV": {"r²SCAN": 0.8, "PBEsol": 0.81, "RPBE": 0.69}}, "lowest_route_along_[11-2]": {"hops_in_a_repeat": 6, "repeat_A": {"[1-10]": 1.26, "[11-2]": 2.19}, "highest_hop": 3, "migration_barrier_eV": {"r²SCAN": 0.8, "PBEsol": 0.81, "RPBE": 0.69}}}, {"defect": "Au as an interstitial, or on a site beside an interstitial Cu atom", "not_calculated": "The learned potential put this defect's forms, and any routes that it found, over 1 eV above another's."}], "result": {"in the perfect crystal": {"carried_in_r²SCAN_by": "Au in place of Cu, with one Cu vacancy", "activation_energy_eV": {"r²SCAN": 1.8, "PBEsol": 1.93, "RPBE": 1.57}}, "along [1-10]": {"carried_in_r²SCAN_by": "Au in place of Cu, with one Cu vacancy", "activation_energy_eV": {"r²SCAN": 1.79, "PBEsol": 1.91, "RPBE": 1.55}}, "along [11-2]": {"carried_in_r²SCAN_by": "Au in place of Cu, with one Cu vacancy", "activation_energy_eV": {"r²SCAN": 1.79, "PBEsol": 1.91, "RPBE": 1.55}}, "segregation_energy_eV_negative_if_bound": {"r²SCAN": 0.0, "PBEsol": 0.0, "RPBE": 0.0}, "easiest_top_over_the_lowest_state_in_the_perfect_crystal_eV": {"r²SCAN": 1.79, "PBEsol": 1.91, "RPBE": 1.55}, "easiest_direction_less_the_perfect_crystal_eV": {"r²SCAN": -0.01, "PBEsol": -0.02, "RPBE": -0.02}, "agreement": "In r²SCAN, PBEsol and RPBE the difference is within 0.05 eV of zero.", "with_the_segregation_energy_counted": {"about": "That difference plus the segregation energy is the change in the activation energy of the flux of Au, while it's dilute and in equilibrium with the perfect crystal. A strongly bound one soon fills its sites, and then gains less.", "easiest_direction_less_the_perfect_crystal_eV": {"r²SCAN": 0.0, "PBEsol": -0.02, "RPBE": -0.01}, "agreement": "In r²SCAN, PBEsol and RPBE the difference is within 0.05 eV of zero."}, "log10_rates": {"about": "The common logarithm of (kT/h) exp(−E/kT), per second, with that activation energy as E. The prefactor is assumed, and entropies and correlation are left out, so it may be off by a few powers of ten.", "at_100_C": {"easiest direction": {"r²SCAN": -11.3, "PBEsol": -12.9, "RPBE": -8.0, "spread": 4.9}, "perfect crystal": {"r²SCAN": -11.4, "PBEsol": -13.2, "RPBE": -8.3, "spread": 4.9}}, "at_400_C": {"easiest direction": {"r²SCAN": -0.3, "PBEsol": -1.2, "RPBE": 1.5, "spread": 2.7}, "perfect crystal": {"r²SCAN": -0.3, "PBEsol": -1.3, "RPBE": 1.4, "spread": 2.7}}}}, "structures": {"of": "Au in place of Cu, with one Cu vacancy, at the boundary, relaxed in r²SCAN", "cell_A": [[7.5851, -4.3793, 0.0], [7.5851, 4.3793, 0.0], [0.0, 0.0, 24.7719]], "boundary_at_z_A": 12.39, "symbols": "Cu Cu Cu Cu Cu Cu Cu Cu Cu Cu Cu Cu Cu Cu Cu Cu Cu Cu Cu Cu Cu Cu Cu Cu Cu Cu Cu Cu Cu Cu Cu Cu Cu Cu Cu Cu Cu Cu Cu Cu Cu Cu Cu Cu Cu Cu Cu Cu Cu Cu Cu Cu Cu Cu Cu Cu Cu Cu Cu Cu Cu Cu Cu Cu Cu Cu Cu Cu Cu Cu Cu Cu Cu Cu Cu Cu Cu Cu Cu Cu Cu Cu Cu Cu Cu Cu Cu Cu Cu Cu Cu Cu Cu Cu Cu Cu Cu Cu Cu Cu Cu Cu Cu Cu Cu Cu Cu Cu Cu Cu Cu Cu Cu Cu Cu Cu Cu Cu Cu Cu Cu Cu Cu Cu Cu Cu Cu Cu Cu Cu Cu Cu Cu Cu Cu Cu Cu Cu Cu Cu Cu Cu Au", "lowest_form_A": [[1.26, 0.0, 0.0], [3.79, -0.0, 0.0], [5.06, 2.19, 0.0], [5.06, -2.19, 0.0], [6.32, -0.0, 0.0], [7.58, 2.19, 0.0], [7.58, -2.19, 0.0], [8.85, 0.0, 0.0], [10.11, 2.19, 0.0], [10.11, -2.19, 0.0], [11.38, -0.0, 0.0], [13.91, -0.0, 0.0], [1.26, 1.46, 2.07], [2.52, 0.73, 4.13], [1.25, -0.0, 6.19], [1.26, 1.45, 8.26], [2.56, 0.76, 14.49], [1.27, 1.47, 16.53], [1.27, 0.01, 18.59], [2.53, 0.74, 20.65], [1.27, 1.46, 22.71], [3.79, 1.46, 2.07], [5.05, 0.73, 4.13], [3.78, -0.0, 6.2], [3.76, 1.45, 8.28], [5.02, 0.74, 10.31], [3.86, 0.02, 12.38], [5.08, 0.75, 14.46], [3.81, 1.47, 16.53], [3.8, 0.01, 18.59], [5.06, 0.74, 20.65], [3.8, 1.46, 22.71], [5.05, 3.65, 2.07], [6.31, 2.92, 4.12], [5.04, 2.18, 6.2], [5.03, 3.64, 8.25], [6.3, 2.92, 10.3], [5.06, 2.21, 12.38], [6.33, 2.94, 14.45], [5.07, 3.66, 16.52], [5.07, 2.2, 18.58], [6.33, 2.93, 20.65], [5.06, 3.65, 22.71], [5.05, -0.73, 2.07], [6.31, -1.46, 4.12], [5.04, -2.19, 6.18], [5.03, -0.72, 8.26], [6.29, -1.45, 10.3], [5.05, -2.17, 12.38], [6.32, -1.44, 14.46], [5.06, -0.72, 16.52], [5.06, -2.18, 18.58], [6.32, -1.45, 20.64], [5.06, -0.73, 22.71], [6.31, 1.46, 2.06], [7.58, 0.72, 4.12], [6.31, -0.01, 6.19], [6.3, 1.45, 8.25], [7.57, 0.71, 10.3], [6.32, 0.02, 12.38], [7.6, 0.74, 14.45], [6.34, 1.47, 16.52], [6.33, 0.01, 18.58], [7.59, 0.74, 20.64], [6.32, 1.46, 22.71], [7.58, 3.65, 2.06], [8.84, 2.92, 4.13], [7.56, 2.18, 6.18], [7.56, 3.64, 8.23], [8.83, 2.88, 10.24], [7.57, 2.17, 12.37], [8.86, 2.91, 14.48], [7.6, 3.66, 16.52], [7.59, 2.2, 18.58], [8.85, 2.92, 20.65], [7.59, 3.65, 22.71], [7.58, -0.73, 2.06], [8.84, -1.46, 4.13], [7.57, -2.2, 6.18], [7.58, -0.75, 8.25], [8.85, -1.5, 10.31], [7.55, -2.13, 12.37], [8.86, -1.45, 14.46], [7.59, -0.72, 16.52], [7.59, -2.18, 18.58], [8.85, -1.45, 20.64], [7.59, -0.73, 22.71], [8.84, 1.46, 2.06], [10.1, 0.73, 4.12], [8.84, -0.01, 6.18], [8.83, 1.45, 8.23], [10.1, 0.71, 10.3], [8.85, 0.01, 12.38], [10.12, 0.74, 14.45], [8.86, 1.47, 16.52], [8.86, 0.01, 18.58], [10.12, 0.74, 20.64], [8.85, 1.46, 22.71], [10.11, 3.65, 2.07], [11.37, 2.92, 4.13], [10.1, 2.19, 6.18], [10.09, 3.66, 8.26], [11.34, 2.95, 10.31], [10.14, 2.16, 12.37], [11.38, 2.93, 14.46], [10.12, 3.66, 16.53], [10.12, 2.2, 18.58], [11.38, 2.92, 20.64], [10.12, 3.65, 22.71], [10.11, -0.73, 2.07], [11.37, -1.46, 4.13], [10.1, -2.2, 6.2], [10.1, -0.75, 8.26], [11.36, -1.48, 10.31], [10.15, -2.12, 12.39], [11.4, -1.44, 14.46], [10.12, -0.72, 16.52], [10.12, -2.18, 18.59], [11.38, -1.45, 20.65], [10.12, -0.73, 22.71], [11.37, 1.46, 2.06], [12.63, 0.73, 4.12], [11.36, 0.0, 6.19], [11.35, 1.47, 8.25], [12.61, 0.74, 10.3], [11.38, 0.01, 12.38], [12.65, 0.75, 14.45], [11.39, 1.47, 16.52], [11.38, 0.01, 18.58], [12.64, 0.74, 20.64], [11.38, 1.46, 22.71], [13.9, 1.46, 2.06], [15.16, 0.73, 4.13], [13.88, -0.01, 6.18], [13.88, 1.46, 8.23], [15.12, 0.75, 10.24], [13.86, 0.02, 12.37], [15.16, 0.76, 14.48], [13.91, 1.47, 16.52], [13.91, 0.01, 18.58], [15.17, 0.74, 20.65], [13.91, 1.46, 22.7], [1.31, 0.04, 12.28]], "top_of_the_easiest_route_A": [[1.26, 0.0, 0.0], [3.79, 0.0, 0.0], [5.06, 2.19, 0.0], [5.06, -2.19, 0.0], [6.32, 0.0, 0.0], [7.58, 2.19, 0.0], [7.58, -2.19, 0.0], [8.85, 0.0, 0.0], [10.11, 2.19, 0.0], [10.11, -2.19, 0.0], [11.38, 0.0, 0.0], [13.91, 0.0, 0.0], [1.25, 1.45, 2.06], [2.51, 0.72, 4.12], [1.21, -0.02, 6.14], [1.25, 1.42, 8.25], [2.59, 0.79, 14.5], [1.3, 1.5, 16.53], [1.3, 0.03, 18.59], [2.55, 0.75, 20.65], [1.27, 1.47, 22.71], [3.78, 1.45, 2.07], [5.04, 0.72, 4.14], [3.76, -0.01, 6.2], [3.74, 1.4, 8.34], [5.19, 0.81, 10.38], [3.95, 0.08, 12.49], [5.13, 0.79, 14.51], [3.84, 1.5, 16.54], [3.82, 0.03, 18.59], [5.08, 0.75, 20.65], [3.8, 1.47, 22.71], [5.04, 3.64, 2.07], [6.29, 2.91, 4.12], [5.02, 2.17, 6.22], [5.0, 3.64, 8.26], [6.3, 2.98, 10.31], [5.11, 2.26, 12.42], [6.38, 2.97, 14.46], [5.1, 3.68, 16.52], [5.09, 2.22, 18.59], [6.34, 2.94, 20.65], [5.07, 3.66, 22.71], [5.04, -0.73, 2.07], [6.29, -1.47, 4.14], [5.01, -2.19, 6.21], [4.96, -0.74, 8.35], [6.28, -1.44, 10.33], [5.08, -2.13, 12.38], [6.35, -1.42, 14.47], [5.09, -0.7, 16.53], [5.09, -2.17, 18.58], [6.34, -1.44, 20.65], [5.07, -0.72, 22.71], [6.31, 1.45, 2.07], [7.56, 0.71, 4.13], [6.28, -0.03, 6.22], [6.29, 1.44, 8.26], [7.62, 0.68, 10.31], [6.38, 0.04, 12.42], [7.64, 0.77, 14.46], [6.37, 1.5, 16.54], [6.35, 0.03, 18.59], [7.6, 0.75, 20.65], [6.33, 1.47, 22.71], [7.57, 3.64, 2.06], [8.82, 2.9, 4.1], [7.54, 2.16, 6.17], [7.52, 3.64, 8.2], [8.75, 2.82, 10.19], [7.61, 2.19, 12.37], [8.91, 2.95, 14.46], [7.63, 3.69, 16.52], [7.62, 2.22, 18.59], [8.87, 2.94, 20.65], [7.59, 3.66, 22.71], [7.57, -0.74, 2.07], [8.83, -1.48, 4.13], [7.55, -2.22, 6.19], [7.54, -0.78, 8.26], [8.87, -1.52, 10.32], [7.59, -2.1, 12.38], [8.89, -1.41, 14.46], [7.62, -0.7, 16.52], [7.61, -2.16, 18.59], [8.87, -1.44, 20.65], [7.59, -0.72, 22.71], [8.83, 1.45, 2.06], [10.09, 0.7, 4.11], [8.81, -0.04, 6.18], [8.81, 1.4, 8.2], [10.11, 0.72, 10.28], [8.9, 0.04, 12.38], [10.16, 0.78, 14.44], [8.9, 1.5, 16.52], [8.88, 0.03, 18.58], [10.13, 0.75, 20.64], [8.86, 1.47, 22.71], [10.1, 3.64, 2.06], [11.35, 2.91, 4.12], [10.07, 2.15, 6.14], [10.01, 3.59, 8.11], [10.73, 4.1, 10.28], [10.21, 2.22, 12.28], [11.42, 2.95, 14.46], [10.16, 3.68, 16.53], [10.14, 2.22, 18.59], [11.4, 2.94, 20.65], [10.12, 3.66, 22.71], [10.1, -0.74, 2.06], [11.35, -1.48, 4.14], [10.09, -2.22, 6.21], [10.08, -0.77, 8.26], [11.37, -1.48, 10.33], [10.19, -2.09, 12.41], [11.43, -1.41, 14.47], [10.15, -0.69, 16.52], [10.14, -2.16, 18.59], [11.4, -1.44, 20.65], [10.12, -0.72, 22.71], [11.36, 1.45, 2.06], [12.61, 0.72, 4.13], [11.34, -0.02, 6.19], [11.32, 1.47, 8.26], [12.59, 0.79, 10.31], [11.42, 0.05, 12.38], [12.68, 0.77, 14.46], [11.42, 1.49, 16.52], [11.41, 0.02, 18.58], [12.66, 0.75, 20.64], [11.39, 1.47, 22.71], [13.89, 1.46, 2.06], [15.13, 0.72, 4.11], [13.85, -0.01, 6.17], [13.84, 1.46, 8.24], [15.11, 0.76, 10.23], [13.9, 0.07, 12.37], [15.21, 0.78, 14.47], [13.94, 1.49, 16.52], [13.94, 0.03, 18.58], [15.19, 0.75, 20.65], [13.91, 1.47, 22.71], [1.36, 0.07, 12.25]]}, "run_times": ["search for forms and paths on the learned potential PET-MAD, 13 runs (107 to 144 atoms): 2 to 2,734 s each on 8 vCPUs (AMD EPYC, Intel Xeon).", "search for forms and paths on the learned potential PET-MAD, 2 runs (143 to 145 atoms): 318 to 8,120 s each on 16 vCPUs (AMD EPYC, Intel Xeon).", "force constants on the learned potential PET-MAD, from which DFT's optimiser starts, 8 runs (143 to 144 atoms): 43 to 218 s each on 8 vCPUs (AMD EPYC, Intel Xeon).", "r²SCAN relaxations of forms, paths and saddles in the DFT code, 9 runs (143 to 144 atoms): 10 to 74 s each on one H100.", "r²SCAN single point, with a search for lower electronic states, in the DFT code, 7 runs (143 to 144 atoms): 45 to 49 s each on one H100.", "PBEsol stresses of the perfect crystal, for its lattice, in the DFT code (1 atoms): 4 s on 16 vCPUs (AMD EPYC).", "PBEsol single point, with a search for lower electronic states, in the DFT code, 5 runs (143 to 144 atoms): 23 to 27 s each on one H100.", "RPBE stresses of the perfect crystal, for its lattice, in the DFT code (1 atoms): 5 s on 16 vCPUs (AMD EPYC).", "RPBE single point, with a search for lower electronic states, in the DFT code, 5 runs (143 to 144 atoms): 23 to 24 s each on one H100.", "r²SCAN single point, with a search for lower electronic states, in the DFT code, 2 runs (108 to 144 atoms): 371 to 880 s each on 16 vCPUs (AMD EPYC).", "PBEsol single point, with a search for lower electronic states, in the DFT code (144 atoms): 567 s on 16 vCPUs (AMD EPYC).", "RPBE single point, with a search for lower electronic states, in the DFT code (144 atoms): 441 s on 16 vCPUs (AMD EPYC).", "r²SCAN relaxations of forms, paths and saddles in the DFT code, 6 runs (107 to 108 atoms): 161 to 546 s each on 8 vCPUs (AMD EPYC, Intel Xeon).", "r²SCAN single point, with a search for lower electronic states, in the DFT code, 5 runs (107 to 108 atoms): 34 to 42 s each on one H200.", "PBEsol single point, with a search for lower electronic states, in the DFT code, 5 runs (107 to 108 atoms): 311 to 599 s each on 8 vCPUs (AMD EPYC, Intel Xeon).", "RPBE single point, with a search for lower electronic states, in the DFT code, 5 runs (107 to 108 atoms): 339 to 567 s each on 8 vCPUs (AMD EPYC)."]}